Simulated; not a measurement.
{"formula": "Y2Te3", "space_group": "Fddd", "property": "lattice thermal conductivity", "of": {"temperature_K": 600}, "method": {"name": "the phonons' Boltzmann equation with three-phonon, four-phonon and isotope scattering, and wave-like tunnelling between branches, on forces from r²SCAN+rVV10", "program": "The DFT code, phono3py 4.13 and FourPhonon 1.3, with our own scripts for the force constants", "known_error": "In our test of r²SCAN near 300 K on 44 crystals that are bonded in three dimensions, it lay typically 13% above single crystals' measured values and 50% above polycrystals', and one in ten was off by a factor of 2."}, "notes": ["The conductivity is a mean over directions, for the perfect lattice as it is at 0 K, whether or not that survives to this temperature.", "The force constants were fitted to the forces in 70 randomly displaced supercells, with Born charges found by perturbation theory with r²SCAN.", "The strongest bonds set the cubic forces' share, which says little of a loosely held atom.", "The carriers' medians are weighted by the heat that each mode carries, and that of the free path needn't be the product of the other two. These medians follow whichever modes still carry the heat, so more scattering can raise them.", "Branches are counted from the lowest at each wavevector.", "The phonons' mesh has 300 wavevectors, and a listed mode's share of the heat is that of all its equivalent wavevectors together. The modes nearest Γ also stand for the longer waves that the mesh misses, so their shares, and those of the lowest frequencies, depend on the mesh.", "Tunnelling between branches is in the conductivity, and is left out of the shares of the heat and of the medians.", "An element's sites are numbered in the order in which the structure lists them.", "Wavevectors q are in the reciprocal axes of the conventional cell.", "The values leave out spin–orbit coupling.", "The remaining notes are on the crystal's structure and ground state.", "Without spin–orbit coupling, a narrow gap in r²SCAN+rVV10 of a compound of Sb, Te, Hg or Tl can be too wide as well as too narrow.", "With spin–orbit coupling a gap in r²SCAN+rVV10 is usually too narrow, so it needn't be nearer the real one than the gap without."], "caution": "The crystal's structure or ground state is in some doubt; see the notes after the results.", "structure": {"origin_choice": 2, "cell": {"a": 8.683, "b": 12.256, "c": 26.016}, "sites": [["Y", "16g", 0.125, 0.125, 0.042], ["Y", "16g", 0.125, 0.125, 0.3755], ["Te", "16e", 0.3774, 0.125, 0.125], ["Te", "32h", 0.1242, 0.3757, 0.2081]], "relaxed_in": "r²SCAN+rVV10", "starting_structure": "a calculated one from the Materials Project"}, "values": {"conductivity_W_per_m_K": 1.5, "conductivity_by_axis_W_per_m_K": {"a": 1.4, "b": 1.6, "c": 1.4}, "isotopically_pure_conductivity_W_per_m_K": 1.5, "conductivity_in_100_nm_grains_W_per_m_K": 1.0, "conductivity_by_axis_within_one_100_nm_grain_W_per_m_K": {"a": 0.97, "b": 1.1, "c": 1.0}, "frequency_below_which_heat_is_carried_in_100_nm_grains_cm-1": {"50%": 35, "90%": 100}, "percent_of_heat_by_the_lowest_three_branches_in_100_nm_grains": 55, "lattice_thermal_diffusivity_mm2_per_s": 1.2, "isochoric_heat_capacity_MJ_per_m3_K": 1.19, "heat_carriers": {"median_free_path_nm": 35, "median_speed_km_per_s": 1.7, "median_lifetime_ps": 16, "percent_of_heat_capacity_that_carries_half_the_heat": 0.76}, "frequency_below_which_heat_is_carried_cm-1": {"50%": 30, "90%": 83}, "percent_of_heat_by_frequency_cm-1": {"0 to 20": 28, "20 to 40": 41, "40 to 60": 15, "60 to 80": 6, "80 to 100": 4, "100 to 120": 2, "over 120": 5}, "percent_of_heat_by_branch": {"1": 30, "2": 19, "3": 19, "4": 6, "5": 5, "6": 2, "7 to 60": 19}, "modes_that_carry_the_most_heat": [{"branch": 1, "at": "q = (0, 0, 1/3)", "equivalent_wavevectors": 2, "frequency_cm-1": 8, "speed_km_per_s": 1.9, "lifetime_ps": 270, "percent_of_heat": 3.3}, {"branch": 1, "at": "q = (0, 1/5, 0)", "equivalent_wavevectors": 2, "frequency_cm-1": 10, "speed_km_per_s": 1.8, "lifetime_ps": 190, "percent_of_heat": 3.3}, {"branch": 2, "at": "q = (0, 1/5, 0)", "equivalent_wavevectors": 2, "frequency_cm-1": 10, "speed_km_per_s": 1.8, "lifetime_ps": 190, "percent_of_heat": 3.3}, {"branch": 1, "at": "q = (1/5, 0, 0)", "equivalent_wavevectors": 2, "frequency_cm-1": 14, "speed_km_per_s": 1.8, "lifetime_ps": 120, "percent_of_heat": 3.0}, {"branch": 1, "at": "q = (1/5, 0, 1/3)", "equivalent_wavevectors": 4, "frequency_cm-1": 16, "speed_km_per_s": 1.7, "lifetime_ps": 85, "percent_of_heat": 3.0}, {"branch": 3, "at": "q = (0, 0, 1/3)", "equivalent_wavevectors": 2, "frequency_cm-1": 15, "speed_km_per_s": 3.6, "lifetime_ps": 55, "percent_of_heat": 2.4}, {"branch": 3, "at": "q = (1/5, 1/5, 0)", "equivalent_wavevectors": 4, "frequency_cm-1": 30, "speed_km_per_s": 2.9, "lifetime_ps": 27, "percent_of_heat": 2.4}, {"branch": 3, "at": "q = (1/5, 0, 0)", "equivalent_wavevectors": 2, "frequency_cm-1": 24, "speed_km_per_s": 2.9, "lifetime_ps": 34, "percent_of_heat": 2.2}], "heat_capacity_weighted_anharmonic_linewidth_percent_of_frequency": 2.3, "cubic_forces_at_classical_thermal_displacements_percent_of_harmonic": 27, "four_phonon_percent_of_heat_carrying_phonons_scattering": 10, "tunnelling_percent_of_conductivity": 14}, "ground_state": {"method": "r²SCAN+rVV10", "program": "dft", "energy_above_hull_meV_per_atom": 0, "magnetic_order": "none"}, "notes_on_the_results": {"notes": ["The conductivity would be 11% higher without four-phonon scattering, and 5% higher in the relaxation-time approximation.", "Our own correction for the longest sound waves, which phono3py's mesh samples poorly, gives 13% of the conductivity.", "The grains' walls are taken to scatter every phonon. The conductivity in grains includes 0.21 W/(m K) of tunnelling, which was calculated again with the walls' scattering added to the modes' widths. The values by axis within one grain include tunnelling.", "Tunnelling isn't calculated again for the mean values without four-phonon scattering and with one isotope of each element, but is held at 0.21 W/(m K).", "By the fitted force constants, the lowest optical mode at Γ is 37 cm⁻¹, moving the atoms mostly along b, with 62% of its kinetic energy on Te (33% on Te1 and 29% on Te2) and 38% on Y (27% on Y2 and 11% on Y1); and the lowest mode of the waves that double the cell, at the zone-boundary point q = (0, 0, 1), is 23 cm⁻¹, moving the atoms mostly along b, with 67% of its kinetic energy on Te (43% on Te2 and 25% on Te1) and 33% on Y (18% on Y2 and 15% on Y1). Under 40 cm⁻¹ the fit can be off by tens of cm⁻¹, and can hide a weak instability. A mode can be low because its atoms are heavy, so these shares needn't show which atom is held most loosely.", "A separate calculation of its harmonic spectrum, by frozen waves, found no imaginary mode at its own wavevectors.", "The remaining notes are on the crystal's structure and ground state.", "The ground state's band edges weren't searched for again with spin–orbit coupling, so its gap with that may be too wide."]}, "run_times": {"this_property": ["Drawing of randomly displaced supercells: 1 s on 4 vCPUs (AMD EPYC).", "r²SCAN+rVV10 single point, 74 runs: from 12 s (60 atoms, 4 k-points) to 82 s (100 atoms, 2×2×2 k-mesh) on 16 vCPUs, summing to 41 min.", "r²SCAN DFPT permittivity and Born charges with their ground state (20 atoms, 32 k-points, 216-point k-mesh for the density and further k-points of its own for the field's response): 3.5 min on 16 vCPUs (AMD EPYC).", "phono3py and FourPhonon, phonon Boltzmann transport with three-phonon scattering and randomly sampled four-phonon processes, after a fit of force constants to given forces (20 atoms, 300 three-phonon q-points): 4.0 min on 16 vCPUs (AMD EPYC).", "Together these used 13 vCPU-hours."]}}